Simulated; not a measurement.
{"step": "(CH3)3CNH2* → CH3C(CH2)(CH3)NH2* + H*", "covered_by": "CH2CHCHCH2*, 2 in the cell, or 2.0 a nm²", "face": "Ru(0001)", "about": "Part of a network of reactions for the thermal atomic layer deposition of Ru on itself. The slab was cut from the crystal at rev-vdW-DF2's lattice (a = 2.711, c = 4.276 Å), and is 6.4 Å thick, with its lowest 50% of atoms held. In rev-vdW-DF2's tests of this slab with Cl, CO and an adatom, a finer k-mesh than the energies' moved an energy of adsorption by up to 0.01 eV (0.5%), a wider cell (where the site was the same) by 0.01 eV (0.6%), and more held layers by 0.07 eV (3.3%), where the percentages are of those energies' mean size.", "method": "Plane-wave PAW DFT in our DFT code. rev-vdW-DF2 made the structures and vibrations, from starts that learned potentials proposed, and r²SCAN+rVV10, optB88-vdW and RPBE are single points on those structures. optB88-vdW is close kin to rev-vdW-DF2, so their agreement shows little. RPBE has no dispersion, so it binds large fragments too weakly, to the slab and to each other. A star marks what is adsorbed. Energies are electronic, with no zero-point energy unless they say so. PET-MAD ran with D3 dispersion. The slab is Ru64, with its lowest 32 atoms held, in a cell of 1.02 nm² by 25 Å, with a dipole correction. Its k-mesh is 2×2 shifted for structures and 3×3 shifted for energies, which are extrapolated from a Gaussian smearing of 0.2 eV. Each energy had a search for lower electronic states. rev-vdW-DF2's also tested for a magnet, and the other methods have spin only where it found one. In a bond or a structure the slab's atoms are marked (s) and the layer's (l), and z is from the slab's highest atom under the layer alone. Atoms count as bonded within 1.22 times the sum of their covalent radii plus 0.1 Å, and hollows of different stacking aren't told apart. Wavenumbers are with the slab held still, so by the reduced mass the stretch of a bond to one of its atoms is too low, by up to about half where that atom is much the lighter. The layer is held still too, so the stretch of a heavy atom's bond to one of its light atoms can be several times too low. The layer's copies are spectators, and whatever the equation names is added to them. Every structure has that same count, which stay whole on the slab but are arranged anew, and its energy is taken against the layer alone, as its own search arranged it, which needn't be the lowest way. What is added can squeeze the spectators into the rest of a small cell, which can cost more than on a wide face at this coverage. Only a metal atom that is added, bare or in a complex, may bond to spectators, and not if one of its ligands is their like. Any other bond to one counts as another species, and so as another step. Whether such a layer would form, or last at a process's temperature, isn't tested here. Each reactant and product is at its lowest found, in a cell of its own with the whole layer.", "the_layer_alone_in_rev-vdW-DF2": {"copies_by_their_bonds": {"C to 1 Ru (×2); C to 2 Ru; C to 3 Ru": 2}}, "search": "The learned potential PET-MAD began 18 scans and 40 guesses with the bonds half made, tried tops in 64 further arrangements of the spectators, and refined the lowest. DFT tried 3 of its lowest paths, and a lower one may exist. Moves between sites, of the spectators too, are taken to be faster than the step.", "known_errors": ["Against 15 barriers of small molecules on Ru, Rh, Ir and NiAl, derived from measurements (three are those of functionals that match molecular beams, one of them RPBE), the mean absolute error was 0.41 eV (46% of the mean size) in rev-vdW-DF2, 0.50 (55%) in r²SCAN+rVV10, 0.35 (39%) in optB88-vdW and 0.16 (18%) in RPBE. On average rev-vdW-DF2 put the 7 from the gas 0.56 eV (77%) too low, the 5 splittings on the surface 0.29 eV (31%) too low and the 3 recombinations 0.28 eV (22%) too high. In rev-vdW-DF2, 29 differences between them of over 0.2 eV (0.87 on average) were 58% off, and 86% had the right sign. So rev-vdW-DF2 missed our pass mark (0.2 eV and 25%, with differences under 50% off and 85% right in sign). RPBE met it. Trends between faces are barely tested. No measured case had a halogen, a precursor or a large ligand, or was on Mo or a silicide.", "That check is of clean faces. Among spectators only two values were checked, water's binding among O on Ru and CO's barrier to burning among O on Rh (with 0.44 of a layer, against the measured 0.5), and the mean absolute error was 0.18 eV (20% of the mean size) in rev-vdW-DF2, 0.33 (37%) in r²SCAN+rVV10, 0.18 (21%) in optB88-vdW and 0.27 (30%) in RPBE. These are too few for a pass.", "A lower arrangement may exist. A fragment that is no step's reactant has seldom had such a start.", "Of 161 random states and tops on covered faces, a search twice as long from another seed found one lower by over 0.1 eV for 29 (18%), by 1.12 eV at most, and only a higher one for 25. It found one for 1 of the 2 that had none.", "In 14 random cases with no spin in the narrower cells, VASP's r²SCAN+rVV10 gave the saddles' heights over their two ends within 0.008 eV of this program's on average (1.0% of their mean size), and 0.04 eV at worst."], "outcome": "The top is a saddle that was converged on DFT's forces, with a negative curvature along its mode. DFT relaxations from its two sides gave the structures before and after it. Those could stop at 0.05 eV/Å, so either may be a shelf and no true minimum.", "top_above_the_reactants_eV": {"covered": {"rev-vdW-DF2": 0.76, "r²SCAN+rVV10": 0.69, "optB88-vdW": 0.93, "RPBE": 1.13, "range": "0.44 eV, 50% of their mean size (0.24 eV without RPBE)"}, "clean": {"rev-vdW-DF2": 0.57, "r²SCAN+rVV10": 0.56, "optB88-vdW": 0.69, "RPBE": 0.85}}, "top_above_the_free_molecule_eV": {"covered": {"rev-vdW-DF2": -0.3, "r²SCAN+rVV10": -0.48, "optB88-vdW": -0.29, "RPBE": 1.31, "range": "1.79 eV, 301% of their mean size (0.19 eV without RPBE)", "signs": "differ, but only by RPBE's"}, "clean": {"rev-vdW-DF2": -0.86, "r²SCAN+rVV10": -1.09, "optB88-vdW": -0.79, "RPBE": 0.54}}, "rise_of_the_top_from_the_clean_face_eV": {"rev-vdW-DF2": 0.56, "r²SCAN+rVV10": 0.61, "optB88-vdW": 0.5, "RPBE": 0.77, "range": "0.27 eV, 44% of their mean size (0.11 eV without RPBE)", "signs": "agree"}, "rates": {"about": "By transition-state theory, at kT/h over the highest in free energy of the top and the two sides, with no tunnelling, diffusion or count of equivalent paths. Where two fragments meet, a constant is per site, and is to be multiplied by both coverages. The adsorbate's atoms vibrate harmonically on a rigid slab, with imaginary modes and those under 50 cm⁻¹ raised to that, which understates the entropy of what is loosely bound. They leave out the layer's own vibrations and the entropy of its arrangements. The products apart have no energy here, so no rise to them is counted.", "°C": [200, 300, 400], "forward": {"rev-vdW-DF2_zero_point_change_to_the_top_eV": -0.18, "rev-vdW-DF2_prefactor_over_the_top_at_300_°C_per_s": "1.9e+12", "log10_rate_constant_per_s": {"rev-vdW-DF2": [6.0, 7.1, 7.9], "r²SCAN+rVV10": [6.7, 7.7, 8.5], "optB88-vdW": [4.2, 5.6, 6.7], "RPBE": [2.0, 3.9, 5.2], "range": [4.7, 3.8, 3.3], "range_without_RPBE": [2.5, 2.1, 1.8]}}, "from_the_gas": {"about": "Of an ideal gas that is trapped at every collision, and then either leaves or takes this step, on 15 sites a nm². It assumes a free way to where the path begins, which may be a ready hole in the layer, so the real chance may be orders of magnitude lower.", "collisions_per_site_and_s_at_10_Pa": [9400.0, 8600.0, 7900.0], "log10_chance_per_collision_if_the_way_in_is_free": {"rev-vdW-DF2": [-0.7, -1.3, -1.7], "r²SCAN+rVV10": [0.0, -0.2, -0.5], "optB88-vdW": [-0.8, -1.4, -1.8], "RPBE": [-17.8, -15.5, -13.8], "range": [17.8, 15.3, 13.3], "range_without_RPBE": [0.8, 1.2, 1.3]}}}, "in_rev-vdW-DF2": {"apart": {"(CH3)3CNH2*": "N to 1 Ru", "H*": "H to 3 Ru"}, "along_the_path": {"before": {"eV_against_the_top_on_the_structures_mesh": -0.67, "parting_C6–H7_Å": 1.11, "bonded": "N to 1 Ru"}, "top": {"eV_against_the_top_on_the_structures_mesh": 0.0, "parting_C6–H7_Å": 1.53, "bonded": "C to 1 Ru; H to 1 Ru; N to 1 Ru"}, "after": {"eV_against_the_top_on_the_structures_mesh": -0.73, "parting_C6–H7_Å": 2.83, "bonded": "C to 2 Ru; H to 3 Ru; H to 1 Ru; N to 1 Ru"}}, "at_the_top": {"bonds_to_the_slab_Å": {"C6–Ru(s)": [2.31], "H7–Ru(s)": [1.68], "N14–Ru(s)": [2.23]}, "own_bonds_Å": {"C1–C5": 1.52, "C5–C6": 1.53, "C5–C10": 1.54, "C5–N14": 1.5}, "bader_charge_e": -0.12, "bader_charges_e": {"C1": 0.0, "C5": 0.33, "C6": -0.16, "C10": 0.01, "N14": -0.96}, "work_function_eV": {"the_layer_alone": 3.98, "with_it": 3.25}, "wavenumbers_cm-1": "988i 69 79 99 133 193 221 244 285 299 349 385 415 496 554 558 729 749 888 897 924 964 986 1041 1066 1097 1163 1212 1295 1341 1360 1380 1399 1421 1438 1445 1552 1790 2810 2902 2923 2946 2957 2988 2999 3007 3255 3351", "to_the_nearest_spectators_Å": ["H15–H(l) 2.20", "H9–H(l) 2.38"], "structure_Å": "C1 0.00 0.00 3.25; H2 0.92 -0.27 3.79; H3 0.02 -0.54 2.28; H4 -0.87 -0.36 3.83; C5 -0.09 1.51 3.03; C6 -1.38 1.92 2.32; H7 -1.66 0.78 1.33; H8 -2.25 1.59 2.91; H9 -1.44 3.02 2.27; C10 -0.02 2.22 4.40; H11 -0.06 3.31 4.27; H12 0.91 1.96 4.93; H13 -0.87 1.92 5.03; N14 1.08 1.95 2.21; H15 1.16 2.97 2.28; H16 1.95 1.56 2.60; Ru(s) -1.50 1.82 0.02; Ru(s) 1.21 1.80 -0.01; H(l) 2.88 4.31 1.93; H(l) -2.89 4.91 2.23"}}, "notes": ["In RPBE the reactant lies above the free molecule at this structure, so barriers and rates from that state mean little there."], "doubts": ["The barrier to getting through the layer from the gas has no estimate here, and may be what limits this step."], "run_times": ["a search for a fragment's layers with the learned potential PET-MAD (124 atoms): 1,649 s on 16 vCPUs (AMD EPYC).", "anneals by molecular dynamics, and relaxations with a learned potential, and not DFT (84 atoms): 85 s on one shared H100.", "relaxations with a learned potential, and not DFT (84 atoms): 1 s on one shared H100.", "rev-vdW-DF2 relaxation of a slab in our DFT code, 4 runs (84 atoms): 66 to 121 s each on 16 vCPUs (AMD EPYC).", "rev-vdW-DF2 single point on a slab in our DFT code, with a search for lower electronic states, 3 runs (84 to 100 atoms): 29 to 366 s each on 16 vCPUs (AMD EPYC).", "a search for a fragment's poses with the learned potential PET-MAD (80 atoms): 494 s on 16 vCPUs (AMD EPYC).", "a search for a step's saddles with the learned potential PET-MAD, 2 runs (80 to 100 atoms): 447 to 1,390 s each on 16 vCPUs (AMD EPYC).", "a search for a fragment's poses among spectators with the learned potential PET-MAD (100 atoms): 675 s on 16 vCPUs (Intel Xeon).", "rev-vdW-DF2 search for a saddle and its ends in our DFT code, with the learned potential PET-MAD choosing the steps (100 atoms): 1,129 s on 16 vCPUs (AMD EPYC).", "r²SCAN+rVV10 single point on a slab in our DFT code, with a search for lower electronic states, 2 runs (84 to 100 atoms): 136 to 581 s each on 16 vCPUs (AMD EPYC, Intel Xeon).", "optB88-vdW single point on a slab in our DFT code, with a search for lower electronic states, 2 runs (84 to 100 atoms): 49 to 62 s each on 16 vCPUs (AMD EPYC).", "RPBE single point on a slab in our DFT code, with a search for lower electronic states, 2 runs (84 to 100 atoms): 37 to 60 s each on 16 vCPUs (AMD EPYC).", "rev-vdW-DF2 force constants of an adsorbate by finite differences in our DFT code, 3 runs (100 atoms): 448 to 1,419 s each on 16 vCPUs (AMD EPYC, Intel Xeon)."]}